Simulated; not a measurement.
{"formula": "Rb2Co3S4", "space_group": "Ibam", "property": "surface energy and band edges", "of": {"face": "(1 0 1)", "termination": "S, with S at 0.98 Å beneath it as cut"}, "method": {"name": "r²SCAN on a slab, with HSE06 for the band edges that are marked so", "program": "dft", "known_error": "Magnets with a gap are untested, and on ten faces of other crystals ionisation energies were on average 0.8 eV too low in r²SCAN and 0.4 eV off in HSE06, and up to 1.7 and 1.1 too low."}, "notes": ["The slab was started in the crystal's magnetic order, and no other was tried at the face.", "The band edges are the crystal's own, and leave out the face's states in the gap.", "The moments are sizes, for each element's outermost atoms, however deep those lie. Each is within a sphere whose radius is about 0.4 of its atom's shortest bond, so a change in that bond at the face changes the value by that alone.", "The cut isn't flat, but goes round some atoms.", "The slab's atoms weren't shaken in DFT, so any distortion that orders the orbitals at the face may have been missed. In our tests with a U on six faces whose ions have a choice of orbitals, shaking lowered two surface energies, by 12 and 23%.", "The slab is bare and stoichiometric. A learned potential (PET-OMat) chose its cut and starting positions, from which r²SCAN relaxed it, with its middle held. A reconstruction may have been missed.", "The remaining notes are on the crystal's structure and ground state.", "r²SCAN's large moments can open a gap in a chalcogenide or pnictide of Fe, Co or Ni that is really a metal, as FeSe is, though a real gap may also be over twice as wide.", "r²SCAN can choose the wrong magnetic order, or give one to a crystal that really has none."], "caution": "The crystal's structure or ground state is in some doubt; see the notes after the results.", "values": {"surface_energy_J_per_m2": 0.49, "ionisation_energy_eV": 4.52, "electron_affinity_eV": 3.56, "ionisation_energy_hse06_eV": 5.61, "electron_affinity_hse06_eV": 2.96, "gap_at_face_eV": 0.76, "filled_surface_states_above_valence_top_eV": 0.2, "tensile_surface_stress_averaged_over_directions_N_per_m": 0.3, "outer_atoms_move_out_from_slab_middle_A": {"S": 0.02}, "moment_within_spheres_of_topmost_atoms_μB": {"Co": 2.01}, "their_moment_within_spheres_in_the_crystal_μB": {"Co": 2.18}}, "structure": {"cell": {"a": 5.568, "b": 11.051, "c": 13.331}, "sites": [["Rb", "8j", 0.2339, 0.3786, 0], ["Co", "4a", 0, 0, 0.25], ["Co", "8g", 0, 0.2656, 0.25], ["S", "16k", 0.2242, 0.1314, 0.1557]], "relaxed_in": "r²SCAN", "starting_structure": "a calculated one from the Materials Project", "slab": {"atoms": 144, "thickness_A": 20.6, "surface_cell": {"a": 9.11, "b": 18.06, "gamma": 104.0}}}, "ground_state": {"method": "r²SCAN", "program": "dft", "energy_above_hull_meV_per_atom": 0, "magnetic_order": "antiferromagnetic"}, "notes_on_the_results": {"notes": ["The cut breaks 15.0 Rb–S (3.44 to 3.52 Å) and 5.0 Co–S (2.29 Å) bonds per nm², besides 2.5 Co–Co (2.78 to 2.83 Å) contacts, for the two new faces together.", "The remaining notes are on the crystal's structure and ground state.", "A non-collinear magnetic order, of which none was calculated, is likely to be lower.", "In its magnetic order, a distortion strains the crystal by up to 0.4% and shifts atoms by up to 0.03 Å, which is averaged out in the structure that is given."]}, "run_times": {"this_property": ["The learned potential PET-OMat, first guess at the structure, which DFT may not use (36 atoms): 11 s on 4 vCPUs (AMD EPYC).", "The learned potential PET-OMat, screening and relaxations of candidate slabs, 4 runs: from 63 s (at most 96 atoms, 1 face) to 4.4 min (at most 193 atoms, 7 faces) on 16 vCPUs, summing to 9.8 min.", "r²SCAN relaxation in a fixed cell, 10 runs (spin-polarised, cell with vacuum): from 1.8 min (72 atoms, 9 k-points, 5 steps) to 7.7 min (144 atoms, 6 k-points, 2 steps) on 16 vCPUs, summing to 47 min.", "r²SCAN single point, 18 runs (spin-polarised): from 27 s (36 atoms, 4×4×4 k-mesh) to 8.1 min (108 atoms, 16 k-points, cell with vacuum) on 16 vCPUs, summing to 65 min.", "r²SCAN single point with band energies, 7 runs (spin-polarised): from 17 s (36 atoms, 12 k-points, bands at 1 k-point) to 14 min (108 atoms, 16 k-points, bands at 14 k-points, cell with vacuum) on 16 vCPUs (AMD EPYC), summing to 51 min.", "HSE06 single point with band energies (36 atoms, 12 k-points, bands at 5 k-points, spin-polarised): 3.3 min on 32 vCPUs (Intel Xeon).", "HSE06 single point (108 atoms, 2 k-points, spin-polarised, cell with vacuum): 15 min on 32 vCPUs (Intel Xeon).", "HSE06 single point, 4 runs (72 atoms, 4 k-points, spin-polarised, cell with vacuum): 6.7 to 12 min each on 16 vCPUs (AMD EPYC), summing to 38 min.", "Together these used 66 vCPU-hours.", "These runs were for 5 cuts of its faces together."]}}